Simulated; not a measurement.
{"film": "amorphous In–Ga–Zn oxide (In:Ga:Zn = 4:1:1)", "defect": "none", "method": "Plane-wave PAW DFT in VASP 6.6.1, with the potentials In_d, Ga_d_GW, Zn, O and H, at 450 eV, in a periodic amorphous cell of about 72 metal atoms, made self-consistent at the one k-point (¼, ¼, ¼). Each run begins with a rough one in PBEsol, which in a charged cell gives a BRMIX warning, as it starts from neutral atoms. Every run is a single point at a structure that r²SCAN relaxed in our DFT code, in a cell that a learned potential had quenched. r²SCAN and LAK are meta-GGAs, and HSE06 is a screened hybrid. A shift is a core electron's binding energy, as XPS sees it, less its element's mean in the perfect cell. An initial-state shift has no hole, and is that of the depth of r²SCAN's 1s level, for the metals too. A shift with the hole comes from the cost in total energy of taking an electron from one atom's O 1s, In 3d, Ga 2p or Zn 2p shell and out of the cell, while the valence electrons relax, without spin, and the atoms and the other core electrons are held. That cost less the 1s level's depth is set against its mean over eight O, or two atoms of that metal, drawn at random from the perfect cell, and the difference is added to the initial-state shift. So a cell's drawn atoms of one element have the same mean shift in every method, and the methods' agreement on the metals is partly by construction. The crystals were relaxed in r²SCAN in VASP, and then run likewise. In, Ga and Zn count as bonded to O within 2.65, 2.35 and 2.5 Å, and to H within 2.45, 2.2 and 2.25, and H to O within 1.3.", "film's_making": "The film is modelled by 7 cubic, periodic and stoichiometric cells of 174 atoms, with no surface and no hydrogen of their own. A learned potential cooled each from a melt, at 10 K/ps from 1,900 to 700 K, at no pressure. 1 more of this film's cells was dropped for beginning to crystallise. r²SCAN relaxed the cells to zero pressure, though a cube keeps a shear stress of about 1 GPa, and aged them: it put a vacancy (neutral, and +2) or a proton at each O, or a hydride beside each metal atom, relaxed, undid that and relaxed again, and kept any form that was over 0.04 eV lower with no O–O or metal–metal bond. A wider search can still find lower ones. A sputtered or ALD film isn't made so, and its structure may differ.", "known_errors": "An initial-state shift can have the wrong sign beside a defect: in our first 450 or so defects, r²SCAN's hole added 0.4 to 1.0 eV at a hydroxyl, and took 0.3 to 1.0 eV from a metal with trapped electrons, 0.2 ± 0.1 from a hydride's metal and 0.1 ± 0.2 from an O beside a vacancy. Beside a charged defect that was alone, with no free carriers, the shifts would be roughly 0.2 eV higher for each positive charge and lower for each negative one, which can be 100% of them, and that isn't added. The few drawn atoms leave the zero of the shifts with a hole unsure by about 0.04 eV, or 8% of a shift of 0.5 eV. In five defects' cells, a cutoff of 600 eV or four k-points moved r²SCAN's shifts by at most 0.01 eV, or 2% of their mean size. Between gases, such shifts were within about 5% of those of PySCF with all electrons, though each metal had only two or three gases. No larger cell was tried, and no second code has repeated a film.", "lab_check": "Against hydroxyls' measured O 1s shifts in eight crystalline hydroxides and oxyhydroxides, r²SCAN's were 14% (0.16 eV) off on average, mostly too small, which passes our bar of 25%. LAK's and HSE06's were 12% off. In amorphous InGaZnO₄, ZnGa₂O₄ and ZnAl₂O₄, seven separations of O 1s from a metal's line, less the same in that metal's own oxide, were 92% (0.23 eV) off in r²SCAN, which misses that bar, though the sources themselves scatter by 0.1 to 0.3 eV. The shifts of metal–metal bonds in GaSe and InSe had the right sign and were 33% too small, but are too few for a test. No shift at a vacancy or a hydride was checked.", "series": "XPS shifts: perfect cells of amorphous In–Ga–Zn oxide (In:Ga:Zn = 4:1:1)", "cell": {"name": "cell 2", "atoms": "In48 Ga12 Zn12 O102", "side_Å": 13.23, "film's_density_g/cm³": 6.37}, "atoms": [{"line": "In 3d of atom 14", "neighbours": "O at 2.06, 2.10, 2.10, 2.12 and 2.25 Å; nearest metal In at 3.05 Å", "initial-state_shift_in_r²SCAN_eV": -0.05, "shift_with_the_hole_eV": {"r²SCAN": -0.03, "LAK": -0.04, "HSE06": -0.01}}, {"line": "In 3d of atom 36", "neighbours": "O at 2.13, 2.17, 2.18, 2.23, 2.24 and 2.30 Å; nearest metal In at 3.17 Å", "initial-state_shift_in_r²SCAN_eV": 0.05, "shift_with_the_hole_eV": {"r²SCAN": 0.03, "LAK": 0.05, "HSE06": 0.02}}, {"line": "Ga 2p of atom 58", "neighbours": "O at 1.79, 1.84, 1.85 and 1.92 Å; nearest metal In at 3.00 Å", "initial-state_shift_in_r²SCAN_eV": -0.11, "shift_with_the_hole_eV": {"r²SCAN": -0.15, "LAK": -0.14, "HSE06": -0.16}}, {"line": "Ga 2p of atom 59", "neighbours": "O at 1.81, 1.81, 1.87 and 1.88 Å; nearest metal Ga at 3.11 Å", "initial-state_shift_in_r²SCAN_eV": -0.17, "shift_with_the_hole_eV": {"r²SCAN": -0.13, "LAK": -0.14, "HSE06": -0.12}}, {"line": "Zn 2p of atom 61", "neighbours": "O at 1.89, 1.94, 1.97 and 2.03 Å; nearest metal Zn at 2.88 Å", "initial-state_shift_in_r²SCAN_eV": -0.26, "shift_with_the_hole_eV": {"r²SCAN": -0.34, "LAK": -0.35, "HSE06": -0.36}}, {"line": "Zn 2p of atom 66", "neighbours": "O at 1.95, 1.99, 2.01 and 2.03 Å; nearest metal In at 3.09 Å", "initial-state_shift_in_r²SCAN_eV": 0.14, "shift_with_the_hole_eV": {"r²SCAN": 0.21, "LAK": 0.23, "HSE06": 0.24}}, {"line": "O 1s of atom 87", "neighbours_(and_how_many_O_each_metal_has)": "Ga at 1.85 Å (5 O), In at 2.05 Å (5 O), In at 2.05 Å (4 O)", "initial-state_shift_in_r²SCAN_eV": 0.17, "shift_with_the_hole_eV": {"r²SCAN": 0.32, "LAK": 0.32, "HSE06": 0.33}}, {"line": "O 1s of atom 88", "neighbours_(and_how_many_O_each_metal_has)": "Ga at 1.84 Å (5 O), In at 2.06 Å (6 O), In at 2.17 Å (6 O)", "initial-state_shift_in_r²SCAN_eV": -0.28, "shift_with_the_hole_eV": {"r²SCAN": -0.26, "LAK": -0.25, "HSE06": -0.26}}, {"line": "O 1s of atom 95", "neighbours_(and_how_many_O_each_metal_has)": "In at 2.08 Å (5 O), In at 2.16 Å (6 O), In at 2.17 Å (6 O), In at 2.50 Å (6 O)", "initial-state_shift_in_r²SCAN_eV": -0.09, "shift_with_the_hole_eV": {"r²SCAN": -0.32, "LAK": -0.34, "HSE06": -0.32}}, {"line": "O 1s of atom 111", "neighbours_(and_how_many_O_each_metal_has)": "In at 2.10 Å (5 O), In at 2.19 Å (6 O), In at 2.27 Å (6 O), In at 2.33 Å (6 O)", "initial-state_shift_in_r²SCAN_eV": 0.18, "shift_with_the_hole_eV": {"r²SCAN": -0.1, "LAK": -0.1, "HSE06": -0.09}}, {"line": "O 1s of atom 125", "neighbours_(and_how_many_O_each_metal_has)": "In at 2.04 Å (5 O), In at 2.08 Å (5 O), In at 2.11 Å (5 O)", "initial-state_shift_in_r²SCAN_eV": -0.13, "shift_with_the_hole_eV": {"r²SCAN": -0.2, "LAK": -0.19, "HSE06": -0.2}}, {"line": "O 1s of atom 131", "neighbours_(and_how_many_O_each_metal_has)": "Ga at 1.85 Å (5 O), In at 2.03 Å (4 O), In at 2.14 Å (6 O)", "initial-state_shift_in_r²SCAN_eV": -0.02, "shift_with_the_hole_eV": {"r²SCAN": 0.06, "LAK": 0.07, "HSE06": 0.05}}, {"line": "O 1s of atom 138", "neighbours_(and_how_many_O_each_metal_has)": "Ga at 1.81 Å (4 O), Ga at 1.87 Å (4 O), Zn at 1.95 Å (4 O)", "initial-state_shift_in_r²SCAN_eV": 0.33, "shift_with_the_hole_eV": {"r²SCAN": 0.64, "LAK": 0.64, "HSE06": 0.65}}, {"line": "O 1s of atom 145", "neighbours_(and_how_many_O_each_metal_has)": "Ga at 1.88 Å (5 O), Ga at 1.94 Å (5 O), Zn at 2.13 Å (6 O), In at 2.49 Å (6 O)", "initial-state_shift_in_r²SCAN_eV": -0.12, "shift_with_the_hole_eV": {"r²SCAN": -0.09, "LAK": -0.1, "HSE06": -0.12}}], "initial-state_shifts_of_all_its_atoms_in_r²SCAN_eV": {"In": {"atoms": 48, "standard_deviation": 0.27, "least": -0.66, "most": 0.66, "mean_by_neighbours,_where_three_or_more_have_them": {"the 24 with 5 O": 0.12, "the 23 with 6 O": -0.11}}, "Ga": {"atoms": 12, "standard_deviation": 0.21, "least": -0.3, "most": 0.36, "mean_by_neighbours,_where_three_or_more_have_them": {"the 7 with 4 O": -0.02, "the 5 with 5 O": 0.03}}, "Zn": {"atoms": 12, "standard_deviation": 0.3, "least": -0.41, "most": 0.73, "mean_by_neighbours,_where_three_or_more_have_them": {"the 6 with 4 O": -0.02, "the 3 with 5 O": -0.18}}, "O": {"atoms": 102, "standard_deviation": 0.29, "least": -0.67, "most": 0.87, "mean_by_neighbours,_where_three_or_more_have_them": {"the 14 with In2Ga": -0.02, "the 5 with In2GaZn": 0.06, "the 8 with In2Zn": -0.28, "the 5 with In2Zn2": -0.09, "the 9 with In3": -0.27, "the 8 with In3Ga": 0.18, "the 15 with In3Zn": 0.07, "the 21 with In4": 0.07, "the 5 with InGa2": 0.13, "the 4 with InGaZn": 0.0}}}, "mean_binding_energy_of_O_1s_less_a_metal_line's,_less_the_same_in_its_crystalline_oxide_eV": {"In 3d, against In₂O₃": {"r²SCAN": 0.13, "LAK": 0.14, "HSE06": 0.12}, "Ga 2p, against β-Ga₂O₃": {"r²SCAN": -0.32, "LAK": -0.27, "HSE06": -0.31}, "Zn 2p, against ZnO": {"r²SCAN": -0.48, "LAK": -0.42, "HSE06": -0.44}}, "mean_seconds_for_one_hole_on_16_vCPUs,_with_the_last_two_starting_from_r²SCAN's_orbitals": {"the start in PBEsol": 390, "r²SCAN": 507, "LAK": 616, "HSE06": 3101}, "run_times": ["r²SCAN ground state, with core levels and field gradients, in VASP (174 atoms): 924 s on 16 vCPUs (AMD EPYC).", "single points with a core hole in r²SCAN, then LAK, then HSE06, in VASP, 14 runs (174 atoms): 2,748 to 6,490 s each on 16 vCPUs (AMD EPYC).", "LAK ground state, with core levels and field gradients, in VASP (174 atoms): 1,114 s on 16 vCPUs (Intel Xeon).", "HSE06 ground state, with core levels and field gradients, in VASP (174 atoms): 3,149 s on 16 vCPUs (AMD EPYC)."]}